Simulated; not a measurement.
{"film": "amorphous In–Zn oxide (In:Zn = 1:1)", "defect": "one H in an oxygen vacancy", "series": "Single H atoms in oxygen vacancies in amorphous In–Zn oxide (In:Zn = 1:1), from site to site", "method": "Plane-wave PAW DFT in our DFT code, at the one k-point (¼, ¼, ¼) and at the film's own fixed lattice. r²SCAN found the structures, with the middle of a smooth cutoff at 330 eV in the searches and then at 540 eV. HSE06, DD-PBE0 and HISS are single points at those structures, at 510 eV. DD-PBE0 has 1/ε∞ = 0.248 of exact exchange, by the film's calculated ε∞, and HISS is a double range-separated hybrid. An even number of electrons was relaxed without spin, and then tested for a lower magnetic state in r²SCAN, but in the hybrids only at saddles with a narrow gap. \"HSE06, relaxed\" is no single point, but has each structure converged again in HSE06. At each charge DFT relaxed starting structures about the site, and for a full shell that stayed there a learned potential proposed more. The lowest form at the site was taken, which needn't be the lowest in the cell. Where hops were searched, it then settled, step by step, into any lower minimum that it reaches with its electrons kept, either over less than 0.2 eV or, if that minimum is no hop away, by a way no higher than its lowest hop. Values are for the settled form unless they say otherwise. Only forms with the H on metal were searched, and a hydroxyl beside trapped electrons may lie lower. Further electrons count as the defect's if a metal within 4.2 Å of the H has a good share of them, so their trap may be a new bond beside it. Some starts at −1 moved metals or an O by 1 to 3 Å to make room for one, and how fast such a form arises is unknown. The learned potential followed up only the first round of those starts, and only where that gave a new or lower form. A formation energy has the Fermi level at the conduction edge, counts O from ½O₂ and H from ½H₂ at rest, and has Kumagai and Oba's correction for a charge's images. A level (q/q′) is the Fermi level at which those charges tie. Levels are counted from the same method's conduction edge in the perfect cell, with its atoms at rest, so a negative one is in the gap and a positive one in the band. That edge is at Γ, from a 2×2×2 mesh. Electrons that spread over more than a quarter of the atoms are the band's, and give no value. Atoms' shares and charges, lengths and harmonic wavenumbers are r²SCAN's. A free energy adds the ideal gas and three modes for each atom that comes or goes, and no other change in the film's vibrations or edges. To see whether the glass itself had relaxed, each full shell's form was undone, with any missing O put back in the best of up to 25 holes. A form one hop away wasn't, and may include such a gain. It's the end of one of the lowest few hops, and others may end lower. In, Ga and Zn count as bonded to O within 2.65, 2.35 and 2.5 Å, and to H within 2.45, 2.2 and 2.25. A bond to O is broken or made if it passes that by 0.15 Å on both sides. Coordinates are in Å from the O, the vacant site, the H or the middle of two H.", "film's_making": "The film is modelled by 7 cubic, periodic and stoichiometric cells of 162 atoms, with no surface and no hydrogen of their own. A learned potential cooled each from a melt, at 10 K/ps from 1,900 to 700 K, at no pressure. 5 more of this film's cells were dropped for beginning to crystallise. r²SCAN relaxed the cells to zero pressure, though a cube keeps a shear stress of about 1 GPa, and aged them: it put a vacancy (neutral, and +2) or a proton at each O, or a hydride beside each metal atom, relaxed, undid that and relaxed again, and kept any form that was over 0.04 eV lower with no O–O or metal–metal bond. A wider search can still find lower ones. A sputtered or ALD film isn't made so, and its structure may differ.", "known_errors": "At 34 sites r²SCAN's search was repeated with twice the effort and another seed. Of their 60 forms, 49 kept their energy within 0.05 eV. Seven came out lower, by up to 0.4 eV (about 30% of r²SCAN's gap), and four higher, by up to 0.75. Forms in five compositions were relaxed again in cells eight times as large, in r²SCAN at the lower cutoff and with no new search. Some bare vacancies then gave their electrons to the band, and fell by 0.4 to 1.5 eV (30% of r²SCAN's gap or more), so the small cell can hold forms that a film wouldn't. They were all three neutral ones whose filled level lay within 0.3 eV of the conduction edge, three of 13 from there to 0.7, and seven of nine at +1 within 0.6, but none of 13 deeper forms. With electrons kept at the defect, 39 levels moved by 0.05 eV (root mean square; 4% of that gap), and 81 formation energies by 0.06, but 20 others, in which more than five atoms move over 0.5 Å, by 0.18 (15%). At the same structures, 16 r²SCAN levels differed in VASP by 0.04 eV, and 40 formation energies by 0.07 (root mean squares; 3 and 5% of the gap). From each method's conduction edge, 29 levels lay on average 0.57 eV higher in r²SCAN than in the RPA with G₀W₀'s edge, and 0.40 higher in HSE06 (19 and 14% of G₀W₀'s gap). DD-PBE0's and HISS's differed from the RPA's by 2 and 5% of it (root mean squares), though their gaps are 17% wider. Those tests were made before starts that rearrange the film were added at −1. With about twice the starts, that form's energy then stayed within 0.05 eV at 11 of 16 sites, fell at two, by up to 0.7 eV (about half of r²SCAN's gap), and rose at three, by up to 0.5. In cells eight times as large, 20 forms with two electrons trapped beside one H were relaxed again too. Five of the nine whose filled level lay over r²SCAN's conduction edge or within 0.3 eV of it gave them to the band, but none of 11 deeper ones. With their electrons kept, their levels moved by 0.05 eV (root mean square; 3% of r²SCAN's gap). ", "lab_check": "We found no measured thermodynamic level or formation energy of this defect in an amorphous film, so those and their trends with composition are unchecked. In crystalline ZnO, r²SCAN makes H on an O site a shallow donor, as is observed. Five of hydrogen's harmonic wavenumbers in crystalline ZnO and In₂O₃ were 5.3% from measured ones in r²SCAN (root mean square, with the stretches' anharmonicity taken out), which just misses our bar of 5%. This defect's two were 8% low and 5% high. HSE06's gap of amorphous InGaZnO₄ is 21% under measured ones, and DD-PBE0's and HISS's are 8 to 9% over.", "cell": {"atoms": "In36 Zn36 O90", "side_Å": 12.78, "film's_density_g/cm³": 6.32}, "site": "cell 6, site 132 (InZn3), an O that was chosen at random, apart from its cell's others", "that_O_in_the_perfect_film": {"its_metals_(and_how_many_O_each_has)": "Zn at 2.04 Å (4 O), Zn at 2.08 Å (4 O), Zn at 2.11 Å (5 O), In at 2.14 Å (6 O)", "Bader_charge_e": -1.3, "electron's_potential_energy_over_the_mean_at_O_eV": -0.16, "atoms_within_3.5_Å_xyz": "O 0.00 0.00 0.00; Zn -1.96 0.37 -0.42; Zn 0.22 0.96 -1.83; Zn 0.29 1.81 1.04; In -0.14 -1.72 1.26; O 0.49 2.60 -0.85; In 2.78 -0.07 0.52; O -1.78 1.21 -2.21; O 1.94 -1.04 2.17; O -1.15 -2.86 -0.32; O -2.21 -1.38 1.80; O 2.29 1.87 1.14; O -0.24 1.31 2.90; O -2.60 1.63 0.94"}, "cell's_gap_eV": {"r²SCAN": 0.87, "HSE06": 1.94, "DD-PBE0": 2.61, "HISS": 2.83, "HSE06, relaxed": 2.01}, "calculated_static_permittivity_in_the_correction": 14.6, "charges": [{"charge": "+1", "starting_structures": "27", "hydrogen_is": "H on metal", "hydrogen": [{"nearest_O_Å": 2.852, "its_metals": "Zn at 1.77 Å (3 O), In at 2.00 Å (5 O)", "Bader_charge_e": -0.46}], "from_the_chosen_site_Å": 0.37, "film's_change": {"furthest_move": "Zn by 1.29 Å", "move_over_0.5_Å": "4 Zn, 1 In and 1 O", "bonds_broken": "1 In–O and 3 Zn–O", "bonds_made": "2 In–O and 4 Zn–O"}, "atoms_within_3.5_Å_xyz": "H 0.00 0.00 0.00; Zn -1.54 0.62 -0.63; In 0.15 -1.56 1.24; Zn 0.58 2.16 0.93; O -0.77 -2.71 -0.42; O -1.93 -1.29 1.70; O -2.19 1.80 0.76; O 0.73 2.66 -1.02; O 2.17 -0.83 2.03; O 0.08 1.50 2.72; O -1.59 1.45 -2.37; In 3.20 0.13 0.46; Zn 0.32 1.76 -2.77; O -3.29 -0.38 -0.80; O 2.56 2.05 0.98", "H's_wavenumbers_cm⁻¹": [1117, 880, 612], "formation_energy_eV": {"r²SCAN": 2.9, "HSE06": 2.92, "DD-PBE0": 3.22, "HISS": 3.57, "HSE06, relaxed": 2.96}, "of_which_the_images'_correction_in_r²SCAN_eV": 0.09, "a_lower_form_one_hop_away": {"hop": "from H on metal to a hydroxyl", "barrier_in_r²SCAN_eV": 1.55, "formation_energy_eV": {"r²SCAN": 2.89, "HSE06": 2.89, "DD-PBE0": 3.2, "HISS": 3.69, "HSE06, relaxed": 2.92}}, "to_add_for_a_free_energy_eV": {"note": "Those two gases can't be in equilibrium together. In H₂, water sets a far lower potential for O, which wasn't calculated."}}, {"charge": "0", "starting_structures": "5, of which 5 gave electrons to the conduction band", "no_form": "r²SCAN found none here, and the hybrids weren't tried."}, {"charge": "−1", "starting_structures": "82, of which 56 gave electrons to the conduction band, 1 went to another place or bonding and 4 trapped their charge elsewhere in the film", "hydrogen_is": "H on metal", "hydrogen": [{"nearest_O_Å": 2.525, "its_metals": "Zn at 1.74 Å (4 O), Zn at 1.78 Å (3 O)", "Bader_charge_e": -0.46}], "trapped_electrons": {"of_the_highest_filled_level": "In with 4 O has 22% (and gains 0.76 e), Zn with 3 O has 9% (and gains 0.24 e)", "closest_of_those_metals": "In–Zn at 2.93 Å, against 3.25 in the perfect film"}, "from_the_chosen_site_Å": 2.33, "film's_change": {"furthest_move": "Zn by 0.58 Å", "move_over_0.5_Å": "1 Zn", "bonds_broken": "1 Zn–O", "bonds_made": "1 In–O and 1 Zn–O"}, "atoms_within_3.5_Å_xyz": "H 0.00 0.00 0.00; Zn 0.05 -0.39 -1.69; Zn -0.02 1.78 0.06; O 1.06 1.66 -1.58; Zn -0.59 -2.78 0.23; O -1.05 -2.13 -1.65; O -2.01 2.17 -0.08; O -1.44 -1.94 1.77; Zn -2.10 1.33 1.69; O -1.33 0.90 -2.54; In -0.48 -0.53 3.28; O 1.54 -1.52 -2.62", "H's_wavenumbers_cm⁻¹": [1189, 1057, 573], "trapped_electrons'_Kohn–Sham_level_eV": {"r²SCAN": 0.15, "HSE06": -0.36, "DD-PBE0": -0.99, "HISS": -0.79, "HSE06, relaxed": -0.43}, "formation_energy_eV": {"r²SCAN": 5.19, "HSE06": 4.85, "DD-PBE0": 4.57, "HISS": 4.98, "HSE06, relaxed": 4.78}, "of_which_the_images'_correction_in_r²SCAN_eV": 0.1, "to_add_for_a_free_energy_eV": {"for its H, against 0.05 bar of H₂": {"100 °C": 0.29}, "note": "Those two gases can't be in equilibrium together. In H₂, water sets a far lower potential for O, which wasn't calculated."}}], "level_(+1/−1)_from_the_conduction_edge_eV": {"r²SCAN": 1.14, "HSE06": 0.97, "DD-PBE0": 0.67, "HISS": 0.7, "HSE06, relaxed": 0.91}, "that_level_with_the_lower_forms_one_hop_away_eV": {"r²SCAN": 1.15, "HSE06": 0.98, "DD-PBE0": 0.68, "HISS": 0.64, "HSE06, relaxed": 0.93}, "stable_charge_at_the_conduction_edge,_before_any_hop": {"r²SCAN": "+1", "HSE06": "+1", "DD-PBE0": "+1", "HISS": "+1", "HSE06, relaxed": "+1"}, "those_methods_agree_on_it": true, "formation_energy_of_this_site's_vacancy_with_no_H,_before_any_settling_elsewhere,_by_charge_eV": {"+2": {"r²SCAN": 3.49, "HSE06": 3.65, "DD-PBE0": 4.27, "HISS": 4.8, "HSE06, relaxed": 3.73}, "0": {"r²SCAN": 3.95, "HSE06": 3.76, "DD-PBE0": 3.78, "HISS": 4.19, "HSE06, relaxed": 3.76}}, "energy_of_filling_it_from_H₂,_for_each_H,_with_electrons_at_the_conduction_edge_eV": {"from charge 0 to +1": {"r²SCAN": -1.05, "HSE06": -0.83, "DD-PBE0": -0.55, "HISS": -0.62, "HSE06, relaxed": -0.8}, "from charge +2 to +1": {"r²SCAN": -0.59, "HSE06": -0.73, "DD-PBE0": -1.04, "HISS": -1.23, "HSE06, relaxed": -0.77}}, "notes": ["At charge +1, the film doesn't go back once the defect is undone, but in r²SCAN stays 0.10 eV over where it began.", "At charge −1, in r²SCAN, the highest filled level lies over the conduction edge or within 0.3 eV of it, so in a larger cell the band may take its electrons.", "At charge −1, a start whose charge was trapped further off, and so doesn't count as this defect's, lay 0.6 eV lower in the search."], "note_on_the_runs": "A run of rough relaxations has up to four, with the time of all and the steps of the longest.", "run_times": ["rough r²SCAN relaxations of a search, in our DFT code, 22 runs (162 atoms): 33 to 639 s each on 8 vCPUs (AMD EPYC, Intel Xeon).", "relaxations with a learned potential, and not DFT, 2 runs (162 atoms): 5 to 6 s each on one shared H100.", "rough r²SCAN relaxations of a search, in our DFT code, 30 runs (162 atoms): 87 to 1,999 s each on 4 vCPUs (AMD EPYC, Intel Xeon).", "r²SCAN relaxation and single point, in our DFT code, 5 runs (162 atoms): 142 to 282 s each on 8 vCPUs (AMD EPYC).", "single points in HSE06, DD-PBE0, HISS, with the search for lower states, in our DFT code, 2 runs (162 atoms): 35 to 38 s each on one H200.", "HSE06 relaxation and single point, in our DFT code, 2 runs (162 atoms): 22 to 23 s each on one H100.", "r²SCAN force constants by finite differences, in our DFT code, 3 runs (162 atoms): 151 to 609 s each on 8 vCPUs (AMD EPYC, Intel Xeon).", "single points in HSE06, DD-PBE0, HISS, with the search for lower states, in our DFT code (162 atoms): 41 s on one H100.", "the molecule O₂ in each method, in our DFT code (2 atoms): 44 s on one H200.", "the molecule H₂ in each method, in our DFT code (2 atoms): 56 s on one H200.", "HSE06 relaxation and single point, in our DFT code (162 atoms): 18 s on one H200.", "single points in r²SCAN, HSE06, DD-PBE0, HISS, with the search for lower states, in our DFT code (162 atoms): 113 s on one H200.", "single points in HSE06, with the search for lower states, in our DFT code (162 atoms): 34 s on one H200."]}